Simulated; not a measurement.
{"material": "amorphous SiO₂/largely crystalline HfO₂ with an oxide layer of 50% Nb and 50% Tm, at 10.9×10¹⁴ cations/cm²", "family": "thinner and thicker dipole layers between amorphous silica and largely crystalline hafnia", "design": {"dopant": "Nb", "codopant": "Tm", "share": 50, "cations": 12}, "added_cations_1e14_per_cm2": {"Nb": 5.44, "Tm": 5.44}, "method": "Learned potentials made this structure. NEP89 quenched the two films, and PET-MAD relaxed them, and then, with every mass set to 25 u, melted the middle of the stack at 5000 K, held it at 3200 K for 4.5 ps, cooled it to 1400 K in 9 ps and then to 100 K, and relaxed it. r²SCAN in our DFT code at 500 eV (PAW, Γ point, dipole correction) then relaxed it for up to 12 steps, towards 0.12 eV/Å. Atoms tagged 0 stayed where the potentials put them, and those tagged 2 moved as one body. The undoped stacks' and crystalline oxides' values were calculated beforehand in our DFT code, with the same PAW files. A threshold shift is the vacuum step of a blank, which is the same stack with a layer of HfO₂, less this stack's. The learned potential is poor for open 4f shells, so it melted Lu in place of Tm, and only the DFT relaxation tells the two apart. There Tm is trivalent, with its 4f electrons held in the core, so their levels are left out of the gap. The blank's layer has as many cations as this one. What HSE06 adds to the blank is taken from a blank with eight. No cell was tested for whether bonds still join the silica to the hafnia.", "check_against_measurements": "At this dose the method failed its check. With La, Al and Y, mean shifts from the blank were 0.37 V off, where predicting no shift gives 0.29, though the three came out in the measured order. From the stack with no layer, which wasn't the check's zero, they were 0.20 V off. The measured values were interpolated or scaled from other doses, and the other elements and quantities are unchecked at this one. No measured shift was compared for Nb. No measured shift was compared for Tm.", "limits": "There is no silicon channel, gate metal or fixed charge, and the layer was put at the interface by hand. The potentials have no explicit long-range electrostatics. PET-MAD's energies favour large dipoles more than r²SCAN's do, so it probably exaggerates differences between layers. The slab's free faces can set its gap. The melt's height is fixed by an assumed volume for each oxide, which the added thickness mostly repeats.", "note": "This is one small glass. Its step scatters from glass to glass by 0.6 to 1.2 V, depending on the layer, so only the mean of many is a prediction. A state's shares are as our DFT code divides it among the atoms, and another division would give other shares.", "caution": "Some of these results are doubtful; see the notes after them.", "zero_of_the_shifts": "The blank only adds HfO₂ to HfO₂, which should shift nothing, yet its vacuum step lies 0.41 ± 0.05 V from that of the stack with no layer, for an unknown cause. So the zero of these shifts is unsure by about that much, and those from the blank were mostly more negative than the measured ones. This layer's mean shift is negative from the blank and positive from the stack with no layer, so the calculation doesn't show which way it moves a threshold.", "threshold_shift_of_all_cells_V": {"mean": -0.107, "standard_error": 0.078, "cells": 128, "mean_from_the_stack_with_no_layer": 0.303}, "r2SCAN": {"vacuum_step_hafnia_less_silica_eV": -0.788, "slab_gap_eV": 3.238, "highest_filled_state_shares": {"O": 0.94, "Si": 0.0, "Hf": 0.05, "Nb": 0.0, "Tm": 0.0}, "lowest_empty_state_shares": {"O": 0.33, "Si": 0.03, "Hf": 0.0, "Nb": 0.64, "Tm": 0.0}, "threshold_shift_V": -0.296, "largest_force_left_eV_per_angstrom": 0.097, "dopants": {"Nb": {"effective_coordination_number": 4.97, "oxygen_bond_angstrom": 1.93, "share_of_its_oxygens_on_Si": 0.31, "share_of_its_oxygens_on_Hf": 0.27}, "Tm": {"effective_coordination_number": 5.43, "oxygen_bond_angstrom": 2.211, "share_of_its_oxygens_on_Si": 0.23, "share_of_its_oxygens_on_Hf": 0.46}}, "Si_O_Si_bridges": 42, "oxygens_on_one_Si": 12, "O_O_bonds": 0}, "structure_from_the_learned_potentials": {"cell_angstrom": [10.5, 10.5, 31.0], "elements": "O O O Si O O Si O O Si Si Si O O Si Si O Si O Si O Si Si Si O O Si O Si O O O Si Si O O Si O O Si O O Si O O O O O O O O O O Si O Si Si O O Si O O O O O O O O Si O O O O O O O Hf Hf Hf Hf Hf Hf O Hf O Hf O O O O Hf O Hf O O O Hf O O Hf O O O O O O Hf Hf O O O O Hf Hf O O O O O O O O O O Hf O O O O O Hf Hf Hf Hf O Hf O Hf O O O O O Hf O O Nb O Tm O O Tm O O O O O Nb Tm Tm O O O O O Nb O O Tm Nb O O O Nb O O Tm O Nb O", "tags": "100100001000001110111101111100100010100001000010111100110001100001110101211222212111111212221122221122111111212121212111212221212211222212121221111111111111111111111111111111111111", "positions_angstrom": [[3.904, 6.47, 17.035], [1.394, 6.51, 7.467], [8.62, 4.161, 5.209], [0.303, 6.309, 10.945], [8.257, 10.079, 8.749], [5.277, 7.773, 5.681], [3.845, 8.242, 6.249], [9.301, 0.424, 6.648], [5.049, 8.476, 10.05], [4.896, 7.31, 8.96], [1.675, 0.043, 8.835], [8.517, 4.153, 8.337], [9.757, 8.275, 7.381], [2.667, 0.768, 7.798], [8.213, 10.449, 10.363], [7.774, 2.887, 10.513], [5.292, 2.345, 12.271], [6.628, 7.547, 6.535], [4.336, 6.02, 9.767], [3.628, 8.476, 12.923], [4.007, 2.254, 9.937], [7.934, 8.756, 15.824], [4.367, 3.67, 6.252], [5.916, 9.017, 11.283], [8.994, 9.451, 11.4], [9.378, 6.985, 14.573], [8.871, 4.627, 12.514], [10.379, 7.362, 12.113], [2.022, 5.938, 6.084], [6.277, 7.185, 8.102], [6.646, 10.358, 10.8], [3.202, 4.806, 6.118], [3.911, 0.792, 6.787], [8.727, 9.536, 7.299], [6.488, 2.52, 9.626], [3.847, 7.892, 7.853], [1.857, 0.419, 12.026], [3.892, 2.138, 5.829], [4.679, 3.568, 7.841], [0.535, 7.675, 8.187], [0.061, 2.708, 6.378], [8.031, 5.976, 12.87], [7.195, 4.681, 5.88], [7.486, 8.92, 6.467], [1.434, 8.998, 8.431], [0.747, 5.16, 5.367], [10.066, 4.938, 11.443], [3.81, 9.864, 6.007], [10.394, 7.005, 9.535], [8.612, 1.495, 10.698], [6.997, 7.911, 11.78], [7.801, 1.346, 13.834], [7.202, 4.192, 7.418], [10.064, 4.243, 6.029], [7.761, 3.484, 12.029], [3.406, 5.808, 11.104], [5.148, 2.332, 8.77], [7.341, 6.294, 5.818], [0.371, 0.977, 8.634], [3.908, 2.681, 11.494], [1.942, 0.102, 10.419], [2.702, 7.331, 5.495], [9.688, 4.899, 7.48], [8.979, 2.593, 8.454], [5.714, 4.137, 5.402], [1.848, 5.931, 10.744], [3.666, 4.301, 11.651], [8.179, 4.385, 9.862], [9.943, 1.676, 7.502], [3.658, 7.03, 12.15], [5.21, 1.019, 7.783], [2.8, 1.76, 12.213], [10.05, 0.905, 25.791], [1.042, 5.444, 20.58], [2.834, 0.222, 19.376], [1.3, 3.298, 23.775], [3.053, 4.716, 24.256], [1.3, 2.053, 25.362], [8.306, 7.298, 25.366], [1.137, 3.689, 21.583], [6.552, 4.717, 24.255], [8.377, 2.834, 21.745], [6.844, 7.288, 21.663], [8.222, 5.867, 21.308], [7.093, 9.877, 16.701], [3.265, 2.259, 18.752], [3.966, 9.269, 16.974], [8.312, 8.547, 23.783], [9.76, 4.536, 22.197], [1.302, 5.826, 23.975], [10.053, 9.962, 24.268], [1.304, 8.548, 23.782], [1.248, 0.456, 21.021], [3.057, 4.098, 22.146], [10.056, 8.594, 25.745], [3.052, 8.596, 25.739], [8.301, 2.051, 25.361], [3.05, 3.348, 25.731], [1.672, 2.402, 20.155], [3.504, 8.839, 19.062], [10.051, 3.347, 25.736], [4.801, 0.578, 23.972], [10.02, 10.012, 22.124], [6.551, 2.005, 21.583], [6.625, 9.968, 22.098], [2.97, 0.335, 22.064], [4.728, 7.051, 21.37], [5.289, 0.29, 16.89], [4.803, 5.83, 23.967], [10.234, 6.632, 18.185], [6.549, 3.347, 25.726], [5.086, 5.18, 20.513], [3.05, 9.964, 24.265], [5.021, 0.296, 21.097], [3.056, 6.153, 25.784], [8.364, 4.08, 20.073], [8.304, 0.574, 23.976], [10.292, 3.742, 18.337], [5.513, 10.121, 19.061], [7.954, 6.473, 19.338], [3.051, 0.908, 25.787], [9.661, 7.254, 21.625], [1.299, 0.576, 23.978], [4.799, 3.304, 23.772], [6.551, 9.965, 24.264], [3.086, 6.865, 22.484], [6.553, 6.154, 25.783], [9.838, 1.627, 16.184], [8.307, 3.298, 23.774], [8.304, 5.827, 23.972], [8.369, 8.952, 21.691], [5.009, 3.561, 21.671], [4.8, 2.053, 25.356], [4.804, 7.3, 25.362], [10.052, 6.152, 25.788], [10.053, 4.713, 24.26], [10.225, 2.03, 21.612], [1.303, 7.299, 25.367], [1.913, 1.983, 17.22], [6.554, 8.596, 25.736], [8.474, 9.164, 19.705], [4.802, 8.552, 23.78], [6.549, 0.907, 25.785], [1.41, 7.218, 21.567], [8.084, 9.068, 14.23], [4.952, 9.326, 12.527], [8.668, 7.993, 12.696], [7.1, 4.772, 17.475], [1.848, 5.799, 18.522], [4.388, 2.154, 20.445], [1.868, 8.17, 17.886], [5.152, 5.356, 18.367], [5.231, 7.402, 19.142], [9.345, 8.681, 16.714], [1.223, 8.925, 20.46], [9.424, 3.953, 13.871], [4.283, 8.944, 20.993], [2.889, 7.742, 16.123], [7.7, 5.478, 15.153], [6.927, 8.399, 18.513], [7.14, 7.383, 16.222], [9.347, 5.235, 16.399], [4.903, 2.0, 17.666], [1.174, 8.262, 15.334], [0.5, 0.812, 12.767], [8.771, 5.074, 18.276], [2.416, 9.508, 12.684], [6.4, 3.827, 14.716], [9.78, 1.862, 14.059], [0.182, 1.98, 17.755], [1.588, 6.017, 16.262], [3.763, 8.039, 14.478], [6.848, 4.516, 22.209], [10.455, 6.988, 16.077], [3.307, 4.245, 18.569], [5.237, 1.047, 15.045], [10.378, 8.897, 18.712], [2.906, 7.03, 19.985], [6.204, 2.198, 13.923], [0.028, 0.538, 18.974]]}, "structure_after_r2SCAN": {"cell_angstrom": [10.5, 10.5, 31.0], "elements": "O O O Si O O Si O O Si Si Si O O Si Si O Si O Si O Si Si Si O O Si O Si O O O Si Si O O Si O O Si O O Si O O O O O O O O O O Si O Si Si O O Si O O O O O O O O Si O O O O O O O Hf Hf Hf Hf Hf Hf O Hf O Hf O O O O Hf O Hf O O O Hf O O Hf O O O O O O Hf Hf O O O O Hf Hf O O O O O O O O O O Hf O O O O O Hf Hf Hf Hf O Hf O Hf O O O O O Hf O O Nb O Tm O O Tm O O O O O Nb Tm Tm O O O O O Nb O O Tm Nb O O O Nb O O Tm O Nb O", "tags": "100100001000001110111101111100100010100001000010111100110001100001110101211222212111111212221122221122111111212121212111212221212211222212121221111111111111111111111111111111111111", "positions_angstrom": [[4.236, 6.693, 17.089], [1.394, 6.51, 7.467], [8.62, 4.161, 5.209], [0.364, 6.303, 10.907], [8.257, 10.079, 8.749], [5.277, 7.773, 5.681], [3.845, 8.242, 6.249], [9.301, 0.424, 6.648], [5.115, 8.465, 10.045], [4.896, 7.31, 8.96], [1.675, 0.043, 8.835], [8.517, 4.153, 8.337], [9.757, 8.275, 7.381], [2.667, 0.768, 7.798], [8.262, 10.479, 10.352], [7.776, 2.915, 10.519], [5.409, 2.435, 12.265], [6.628, 7.547, 6.535], [4.364, 6.007, 9.751], [3.719, 8.47, 12.884], [4.038, 2.248, 9.956], [8.259, 8.848, 15.786], [4.367, 3.67, 6.252], [6.002, 9.016, 11.264], [9.102, 9.488, 11.345], [9.673, 7.113, 14.548], [8.951, 4.666, 12.502], [10.499, 7.38, 12.065], [2.022, 5.938, 6.084], [6.277, 7.185, 8.102], [6.705, 10.373, 10.793], [3.202, 4.806, 6.118], [3.911, 0.792, 6.787], [8.727, 9.536, 7.299], [6.501, 2.543, 9.612], [3.847, 7.892, 7.853], [1.956, 0.398, 12.018], [3.892, 2.138, 5.829], [4.679, 3.568, 7.841], [0.535, 7.675, 8.187], [0.061, 2.708, 6.378], [8.186, 6.045, 12.899], [7.195, 4.681, 5.88], [7.486, 8.92, 6.467], [1.434, 8.998, 8.431], [0.747, 5.16, 5.367], [10.118, 4.94, 11.4], [3.81, 9.864, 6.007], [10.395, 6.981, 9.513], [8.627, 1.533, 10.696], [7.107, 7.947, 11.786], [8.015, 1.442, 13.856], [7.202, 4.192, 7.418], [10.064, 4.243, 6.029], [7.817, 3.533, 12.041], [3.447, 5.792, 11.094], [5.148, 2.332, 8.77], [7.341, 6.294, 5.818], [0.371, 0.977, 8.634], [3.994, 2.677, 11.52], [1.996, 0.111, 10.404], [2.702, 7.331, 5.495], [9.688, 4.899, 7.48], [8.979, 2.593, 8.454], [5.714, 4.137, 5.402], [1.901, 5.934, 10.692], [3.682, 4.289, 11.653], [8.184, 4.405, 9.859], [9.943, 1.676, 7.502], [3.712, 7.013, 12.135], [5.21, 1.019, 7.783], [2.936, 1.702, 12.245], [10.572, 1.214, 25.763], [1.541, 5.688, 20.574], [3.335, 0.48, 19.358], [1.823, 3.607, 23.747], [3.575, 5.024, 24.229], [1.822, 2.362, 25.335], [8.828, 7.606, 25.338], [1.651, 3.944, 21.562], [7.074, 5.025, 24.228], [8.892, 3.087, 21.75], [7.353, 7.557, 21.622], [8.724, 6.119, 21.269], [7.425, 10.008, 16.608], [3.752, 2.502, 18.718], [4.334, 9.475, 16.944], [8.834, 8.856, 23.756], [10.26, 4.81, 22.168], [1.824, 6.135, 23.948], [10.575, 10.27, 24.241], [1.826, 8.856, 23.755], [1.752, 0.708, 21.001], [3.575, 4.362, 22.111], [10.578, 8.903, 25.718], [3.574, 8.904, 25.711], [8.824, 2.359, 25.333], [3.572, 3.657, 25.704], [2.169, 2.646, 20.135], [3.923, 9.067, 19.063], [10.573, 3.655, 25.709], [5.323, 0.886, 23.944], [10.535, 10.271, 22.09], [7.064, 2.278, 21.566], [7.143, 10.244, 22.056], [3.486, 0.6, 22.032], [5.238, 7.317, 21.33], [5.668, 0.471, 16.853], [5.326, 6.139, 23.94], [10.626, 6.831, 18.132], [7.071, 3.656, 25.699], [5.601, 5.432, 20.486], [3.572, 10.273, 24.237], [5.536, 0.548, 21.032], [3.579, 6.462, 25.757], [8.887, 4.311, 20.047], [8.826, 0.882, 23.949], [10.817, 4.001, 18.34], [5.99, 10.362, 19.012], [8.354, 6.667, 19.286], [3.573, 1.216, 25.76], [10.159, 7.52, 21.553], [1.822, 0.884, 23.95], [5.321, 3.612, 23.745], [7.073, 10.273, 24.237], [3.605, 7.137, 22.464], [7.075, 6.462, 25.756], [10.205, 1.848, 16.25], [8.83, 3.607, 23.747], [8.826, 6.135, 23.945], [8.877, 9.212, 21.668], [5.518, 3.815, 21.638], [5.322, 2.362, 25.329], [5.327, 7.608, 25.335], [10.574, 6.46, 25.761], [10.575, 5.022, 24.233], [10.738, 2.297, 21.62], [1.826, 7.607, 25.339], [2.362, 2.218, 17.194], [7.076, 8.904, 25.709], [8.945, 9.399, 19.682], [5.325, 8.861, 23.753], [7.071, 1.216, 25.757], [1.928, 7.468, 21.543], [8.327, 9.156, 14.181], [5.013, 9.346, 12.473], [8.81, 8.049, 12.663], [7.549, 4.891, 17.448], [2.287, 5.994, 18.492], [4.92, 2.414, 20.387], [2.267, 8.38, 17.909], [5.617, 5.61, 18.341], [5.674, 7.654, 19.123], [9.662, 8.831, 16.689], [1.751, 9.177, 20.411], [9.538, 4.027, 13.86], [4.768, 9.202, 20.962], [3.216, 7.942, 16.144], [8.044, 5.518, 15.21], [7.382, 8.65, 18.5], [7.493, 7.478, 16.241], [9.785, 5.349, 16.375], [5.346, 2.207, 17.597], [1.485, 8.493, 15.392], [0.6, 0.821, 12.74], [9.215, 5.262, 18.264], [2.478, 9.468, 12.652], [6.638, 3.928, 14.722], [9.999, 1.932, 14.111], [0.649, 2.22, 17.764], [1.959, 6.229, 16.231], [3.977, 8.069, 14.429], [7.367, 4.788, 22.179], [10.788, 7.145, 16.041], [3.789, 4.481, 18.577], [5.47, 1.194, 15.0], [10.829, 9.118, 18.689], [3.374, 7.251, 19.968], [6.426, 2.33, 13.882], [0.516, 0.761, 18.965]]}, "notes_on_the_results": {"known_limit": "Where our DFT code holds a lanthanide's 4f shell in the core, it uses pslibrary's PAW files with an added f projector. That projector was set by agreement with VASP, so a repeat in VASP isn't wholly independent. "}, "run_times": ["melt and quench of 2 cells with the learned potential PET-MAD, 64 runs (180 atoms): 2,581 to 5,042 s each on 4 vCPUs (AMD EPYC, Intel Xeon).", "r²SCAN relaxation in our DFT code, 128 runs (180 atoms): 157 to 736 s each on 16 vCPUs (AMD EPYC, Intel Xeon).", "HSE06 single point in our DFT code, 4 runs (180 atoms): 952 to 1,019 s each on 16 vCPUs (AMD EPYC)."]}